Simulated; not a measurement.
{"formula": "Ba8PdSn2", "space_group": "C2/m", "property": "electric field gradients and quadrupole couplings", "method": {"name": "r²SCAN", "program": "our DFT code", "known_error": "These runs use our DFT code's usual PAW data, as the ground state did."}, "notes": ["The gradients are for atoms at rest. Vzz is the tensor's principal value of largest size. A coupling is the size of eQVzz/h, for the isotope's tabulated quadrupole moment Q (Stone, IAEA, INDC(NDS)-0833, 2021). A site's number counts its element's sites in the structure's order.", "Spin–orbit coupling is left out, which can move the gradients at and beside Sn. In our tests it moved some heavy elements' by next to nothing, and Bi's in Bi₂Se₃ by over half.", "The remaining notes are on the crystal's structure and ground state.", "r²SCAN can give a metal moments that are too large, or that the real one lacks, and can choose the wrong order."], "caution": "Some of these results are doubtful; see the notes after them.", "values": {"sites": {"Ba1": {"Vzz_1e21_V_per_m2": 8.08, "asymmetry": 0.95, "isotope": "137Ba", "quadrupole_coupling_size_MHz": 46.1, "highest_NQR_line_MHz": 26.3}, "Ba2": {"Vzz_1e21_V_per_m2": -4.01, "asymmetry": 0.68, "Vzz_axis": "along a (towards a neighbouring Pd)", "isotope": "137Ba", "quadrupole_coupling_size_MHz": 22.9, "highest_NQR_line_MHz": 12.3}, "Ba3": {"Vzz_1e21_V_per_m2": 2.65, "asymmetry": 0.33, "isotope": "137Ba", "quadrupole_coupling_size_MHz": 15.1, "highest_NQR_line_MHz": 7.71}, "Ba4": {"Vzz_1e21_V_per_m2": -4.08, "asymmetry": 0.97, "isotope": "137Ba", "quadrupole_coupling_size_MHz": 23.3, "highest_NQR_line_MHz": 13.3}, "Pd": {"Vzz_1e21_V_per_m2": 2.81, "asymmetry": 0.62, "isotope": "105Pd", "quadrupole_coupling_size_MHz": 44.8, "highest_NQR_line_MHz": 12.6}, "Sn": {"Vzz_1e21_V_per_m2": 6.11, "asymmetry": 0.8}}}, "structure": {"cell": {"a": 21.775, "b": 5.743, "c": 8.02, "beta": 103.55}, "sites": [["Ba", "4i", 0.0907, 0, 0.4267], ["Ba", "4i", 0.154, 0, 0.9581], ["Ba", "4i", 0.2864, 0, 0.6969], ["Ba", "4i", 0.4681, 0, 0.1946], ["Pd", "2a", 0, 0, 0], ["Sn", "4i", 0.3105, 0, 0.2753]], "relaxed_in": "r²SCAN", "starting_structure": "a calculated one from the Alexandria database"}, "ground_state": {"method": "r²SCAN", "program": "our DFT code", "energy_above_hull_meV_per_atom": 76, "magnetic_order": "ferromagnetic"}, "notes_on_the_results": {"notes": ["The gradient at Pd is what is left of large parts that cancel. In our repeats of gradients over 0.3 × 10²¹ V/m² that passed our other checks, our DFT code's and VASP's sizes differed by over a quarter at 3 of 36 sites of Pd.", "At Pd and Sn, a coarser mesh of k-points may change the gradient by up to a quarter, or by 0.04 × 10²¹ V/m² where it is small.", "The gradients are those of the magnetic state, whose order, uneven filling of the orbitals or slight distortion can give a site a gradient or an asymmetry that the structure's symmetry forbids. Where it makes a site's atoms differ, the largest is given. Vzz runs from −8.04 to +8.08 at Ba1, from −4.01 to −3.80 at Ba2, from +2.45 to +2.65 at Ba3 and from −4.08 to −3.72 at Ba4. An NQR line leaves out the hyperfine field of that order, which would split it.", "Where the asymmetry is near 1, Vzz's sign and axis say little.", "The remaining notes are on the crystal's structure and ground state.", "In its magnetic order, a distortion shifts atoms by up to 0.02 Å, which is averaged out in the structure that is given."]}, "run_times": {"this_property": ["Our DFT code, r²SCAN single point with electric field gradients (11 atoms, 405 k-points, spin-polarised): 4.5 min on 16 vCPUs (Intel Xeon).", "Our DFT code, r²SCAN single point with electric field gradients on a coarser k-mesh as a check (11 atoms, 200 k-points, spin-polarised): 2.9 min on 16 vCPUs (Intel Xeon).", "Together these used 2.0 vCPU-hours."]}}